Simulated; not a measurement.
{"formula": "MoFeAl2", "space_group": "P4/mmm", "property": "relaxed structure and formation energy", "method": {"name": "r²SCAN", "program": "dft", "known_error": "On magnetic metals in our tests, it missed measured formation enthalpies by 0.08 eV per atom and volumes by 2% on average. Its competing phases and elements may have used any of our builds. Put on one zero, their energies agreed within 0.13 meV per atom in nine of ten, but about one magnetic run in fifty ended in another state."}, "notes": ["A learned potential took the relaxation's first steps, and DFT finished it. No distortion of lower symmetry was looked for, except any that an order of spins or orbitals brings, so the crystal may be unstable against one.", "The hull is built from a list of measured and predicted phases of these elements, in the same method. Most of those were relaxed by a learned potential and then loosely by DFT, which in a few left the potential's cell as it was.", "In our tests the cohesive energies of 22 transition metals missed by 0.4 eV per atom on average, and a compound carries its elements' errors in proportion.", "The states at the Fermi level are averaged over about 0.1 eV.", "The formation energy is relative to bcc Mo, ferromagnetic bcc Fe and fcc Al.", "Our list of phases has no other structure of this formula, so none was compared.", "r²SCAN puts the magnetic metals Cr, Fe and Co too low in energy beside many of their compounds, so one that has been made can seem unstable, most of all where that element is among its competing phases. In our tests, the formation energies of CoSb, Co₂P, Zr₂Co, HfCo₂, FeGe, FeSi and Cr₃Si lay about 0.1 to 0.2 eV per atom above measured ones, but those of Pt's alloys with Cr or Fe (CrPt₃, FePt, FePt₃ and Fe₃Pt) lay about as far below.", "r²SCAN can give a metal moments that are too large, or that the real one lacks, and can choose the wrong order."], "values": {"formation_energy_eV_per_atom": -0.163, "energy_above_hull_meV_per_atom": 135, "cohesive_energy_eV_per_atom": 4.53, "band_gap_eV": 0.0, "states_at_fermi_level_per_eV_per_atom": 0.28, "unenhanced_sommerfeld_coefficient_mJ_per_K2_per_mol_of_atoms": 0.67, "density_g_per_cm3": 6.14, "volume_Å3_per_atom": 13.91, "magnetic_order": "antiferromagnetic", "kind_of_order_is_decided_in_this_method": true, "net_moment_μB_per_formula_unit": 0.0, "dimensions_of_bonding": 3, "is_polar": false, "nearest_neighbours_Å": {"Fe–Al": 2.57, "Mo–Mo": 2.73}, "neighbours": {"Mo": "4 Mo at 2.73 Å and 8 Al at 2.81 Å [cuboctahedron]", "Fe": "8 Al at 2.57 Å and 4 Fe at 2.73 Å [cuboctahedron]", "Al": "4 Fe at 2.57 Å, 4 Al at 2.73 Å and 4 Mo at 2.81 Å [cuboctahedron]"}, "shortest_distances_of_other_pairs_Å": {"Mo–Fe": 3.75}, "lowest_mixture_of_other_formulas": [{"formula": "Mo3Al8", "space_group": "C2/m", "share_of_atoms": 0.458, "formation_energy_eV_per_atom": -0.372, "structure_is_from": "the Materials Project"}, {"formula": "Fe2Al", "space_group": "P-3m1", "share_of_atoms": 0.375, "formation_energy_eV_per_atom": -0.227, "structure_is_from": "Alexandria"}, {"formula": "Mo3Al", "space_group": "Pm-3n", "share_of_atoms": 0.167, "formation_energy_eV_per_atom": -0.257, "structure_is_from": "the Materials Project"}], "energy_above_that_mixture_meV_per_atom": 135}, "structure": {"cell": {"a": 2.725, "c": 7.495}, "sites": [["Mo", "1a", 0, 0, 0], ["Fe", "1b", 0, 0, 0.5], ["Al", "2h", 0.5, 0.5, 0.273]], "relaxed_in": "r²SCAN", "before_relaxation": {"source": "a calculated one from the Alexandria database", "space_group": "P4/mmm", "cell": {"a": 2.851, "c": 6.629}, "sites": [["Mo", "1a", 0, 0, 0], ["Fe", "1b", 0, 0, 0.5], ["Al", "2h", 0.5, 0.5, 0.2926]]}}, "notes_on_the_results": {"notes": ["Its electrons could fill whole bands, but these overlap the next by at least 1.40 eV."]}, "run_times": {"relaxation_and_ground_state": ["The learned potential PET-OMat, first guess at the structure, which DFT may not use (4 atoms): 9 s on 4 vCPUs (AMD EPYC).", "r²SCAN single point, 31 runs: from 5 s (4 atoms, 192 k-points, spin-polarised) to 48 s (8 atoms, 784 k-points, spin-polarised) on 4 vCPUs (Intel Xeon), summing to 9.3 min.", "r²SCAN single point (16 atoms, 216 k-points, spin-polarised, light settings): 16 s on 16 vCPUs (Intel Xeon).", "r²SCAN relaxation, 3 runs (4 atoms, spin-polarised): from 16 s (648 k-points, 6 steps) to 22 s (600 k-points, 9 steps) on 4 vCPUs (Intel Xeon), summing to 58 s.", "r²SCAN relaxation, 8 runs (spin-polarised): from 9 s (8 atoms, 400 k-points, 6 steps) to 25 s (4 atoms, 3,920 k-points, 5 steps) on 16 vCPUs, summing to 2.3 min.", "r²SCAN single point with band energies (8 atoms, 810 k-points, bands at 175 k-points, spin-polarised): 10 s on 16 vCPUs (Intel Xeon).", "Together these used 86 vCPU-minutes."]}}